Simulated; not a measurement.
{"formula": "TaVMoRu", "space_group": "P4mm", "property": "orbital make-up of the electronic states", "method": {"name": "r²SCAN, with Löwdin's projections of the states", "program": "our DFT code", "known_error": "In our tests on 61 crystals, our DFT code and VASP agreed within 0.05 eV on a centre and 1 point on a share nine times in ten, but another choice of orbitals often changes a share by 10 to 60% of itself, and typically moves a centre by 0.1 eV, or by 0.3 for an early metal's d and 0.7 for a metal's p."}, "notes": ["Our DFT code projects the states on free atoms' orbitals, made orthogonal by Löwdin's method, and our own script averages over energy, so counts and shares are approximate.", "A shell's centre is the mean energy of the middle 80% of its filled states, over all its element's atoms, and its marks are the means around their 10% and 90% points. Its count includes its share of the bonds, so a formally empty shell has one too.", "Energies are from the Fermi level, and states are counted down to −12 eV, or −17 for Ta 5d, V 3d and Mo 4d. A shell may have gaps between its marks, so its centre is a mean and needn't be a level. Weight in a distant band can pull a mark far out, and the centre too.", "Densities of states are of both spins, and are converged to about 5%, except beside narrow peaks and in dips. Those at the Fermi level are averaged over about 0.1 eV, so beside a steep edge they take in its tail.", "The rest of the states lies in shells that aren't named, such as most elements' outer s, or in no orbital, as between the atoms. Most metals' empty p shells aren't projected on, so their neighbours' counts and shares take in part of that weight.", "These states are calculated without spin–orbit coupling, which would split Ta 5d."], "values": {"filled_shells": {"Ta 5d": {"electrons_per_atom": 3.8, "centre_eV": -3.05, "lower_mark_eV": -5.0, "upper_mark_eV": -1.1}, "V 3d": {"electrons_per_atom": 3.8, "centre_eV": -2.23, "lower_mark_eV": -4.2, "upper_mark_eV": -0.7}, "Mo 4d": {"electrons_per_atom": 5.4, "centre_eV": -2.49, "lower_mark_eV": -4.5, "upper_mark_eV": -0.8}, "Ru 4d": {"electrons_per_atom": 7.3, "centre_eV": -3.26, "lower_mark_eV": -4.9, "upper_mark_eV": -1.4}}, "states_at_the_fermi_level_per_eV_per_atom": 0.34, "mean_states_per_eV_per_atom_in_ranges_from_the_fermi_level": {"−1.5 to 0 eV": 0.75, "−0.3 to 0 eV": 0.29, "0 to 0.3 eV": 0.49, "0 to 1.5 eV": 1.13}, "shares_at_the_fermi_level_percent": {"V 3d": 33, "Ru 4d": 18, "Mo 4d": 16, "Ta 5d": 16, "the rest": 17}, "states_at_the_fermi_level_per_eV_per_atom_of_its_element": {"Ta 5d": 0.21, "V 3d": 0.44, "Mo 4d": 0.21, "Ru 4d": 0.24}}, "structure": {"cell": {"a": 3.109, "c": 6.228}, "sites": [["Ta", "1a", 0, 0, 0], ["V", "1a", 0, 0, 0.4959], ["Mo", "1b", 0.5, 0.5, 0.266], ["Ru", "1b", 0.5, 0.5, 0.7464]], "relaxed_in": "r²SCAN", "starting_structure": "a calculated one from the Alexandria database"}, "ground_state": {"method": "r²SCAN", "program": "our DFT code", "energy_above_hull_meV_per_atom": 50, "magnetic_order": "none"}, "notes_on_the_results": {"notes": ["Within 1.5 eV of the Fermi level the density of states, per eV and atom and averaged over about 0.1 eV, is highest (1.92) at +1.15 eV. Within 1.5 eV of the Fermi level it is lowest (0.29) at −0.10 eV."]}, "run_times": {"this_property": ["Our DFT code, r²SCAN single point with density of states (4 atoms, 726 k-points, 4,851-point k-mesh for the density of states): 33 s on 4 vCPUs (AMD EPYC)."]}}